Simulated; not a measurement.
{"formula": "Co4AuAl5", "space_group": "P4/mmm", "property": "orbital make-up of the electronic states", "method": {"name": "r²SCAN, with Löwdin's projections of the states", "program": "our DFT code", "known_error": "In our tests on 61 crystals, our DFT code and VASP agreed within 0.05 eV on a centre and 1 point on a share nine times in ten, but another choice of orbitals often changes a share by 10 to 60% of itself, and typically moves a centre by 0.1 eV, or by 0.3 for an early metal's d and 0.7 for a metal's p."}, "notes": ["Our DFT code projects the states on free atoms' orbitals, made orthogonal by Löwdin's method, and our own script averages over energy, so counts and shares are approximate.", "A shell's centre is the mean energy of the middle 80% of its filled states, over all its element's atoms, and its marks are the means around their 10% and 90% points. Its count includes its share of the bonds, so a formally empty shell has one too.", "Energies are from the Fermi level, and states are counted down to −12 eV, or −17 for Al 3p. A shell may have gaps between its marks, so its centre is a mean and needn't be a level. Weight in a distant band can pull a mark far out, and the centre too.", "Densities of states are of both spins, and are converged to about 5%, except beside narrow peaks and in dips. Those at the Fermi level are averaged over about 0.1 eV, so beside a steep edge they take in its tail.", "The rest of the states lies in shells that aren't named, such as most elements' outer s, or in no orbital, as between the atoms. Most metals' empty p shells aren't projected on, so their neighbours' counts and shares take in part of that weight.", "These states are calculated without spin–orbit coupling, which would split Au 5d.", "The remaining notes are on the crystal's structure and ground state.", "r²SCAN puts the magnetic metals Cr, Fe and Co too low in energy beside many of their compounds, so one that has been made can seem unstable, most of all where that element is among its competing phases.", "r²SCAN can give a metal moments that are too large, or that the real one lacks, and can choose the wrong order."], "caution": "The crystal's structure or ground state is in some doubt; see the notes after the results.", "structure": {"cell": {"a": 2.851, "c": 15.186}, "sites": [["Co", "2g", 0, 0, 0.2186], ["Co", "2g", 0, 0, 0.407], ["Au", "1a", 0, 0, 0], ["Al", "1d", 0.5, 0.5, 0.5], ["Al", "2h", 0.5, 0.5, 0.1281], ["Al", "2h", 0.5, 0.5, 0.3142]], "relaxed_in": "r²SCAN", "starting_structure": "a calculated one from the Alexandria database"}, "values": {"filled_shells": {"Co 3d": {"electrons_per_atom": 8.1, "centre_eV": -2.01, "lower_mark_eV": -3.9, "upper_mark_eV": -0.9}, "Au 5d": {"electrons_per_atom": 9.6, "centre_eV": -5.93, "lower_mark_eV": -7.8, "upper_mark_eV": -3.8}, "Al 3p": {"electrons_per_atom": 2.3, "centre_eV": -4.52, "lower_mark_eV": -8.6, "upper_mark_eV": -1.4}}, "states_at_the_fermi_level_per_eV_per_atom": 0.24, "mean_states_per_eV_per_atom_in_ranges_from_the_fermi_level": {"−1.5 to 0 eV": 0.9, "−0.3 to 0 eV": 0.27, "0 to 0.3 eV": 0.25, "0 to 1.5 eV": 0.38}, "shares_at_the_fermi_level_percent": {"Co 3d": 58, "Al 3p": 25, "Au 5d": 3, "the rest": 15}, "states_at_the_fermi_level_per_eV_per_atom_of_its_element": {"Co 3d": 0.34, "Au 5d": 0.065, "Al 3p": 0.12}}, "ground_state": {"method": "r²SCAN", "program": "our DFT code", "energy_above_hull_meV_per_atom": 36, "magnetic_order": "antiferromagnetic"}, "notes_on_the_results": {"notes": ["Within 1.5 eV of the Fermi level the density of states, per eV and atom and averaged over about 0.1 eV, is highest (1.98) at the lower end of that range. Within 1.5 eV of the Fermi level it is lowest (0.24) at −0.05 eV.", "The remaining notes are on the crystal's structure and ground state.", "In its magnetic order, a distortion strains the crystal by up to 1.0%, which is averaged out in the structure that is given."]}, "run_times": {"this_property": ["Our DFT code, r²SCAN single point with density of states (20 atoms, 588 k-points, 3,312-point k-mesh for the density of states, spin-polarised): 4.1 min on 16 vCPUs (AMD EPYC)."]}}